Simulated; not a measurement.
{"formula": "Y3MgZn4", "space_group": "R-3m", "property": "surface energy and work function", "of": {"face": "(0 1 -1 8)", "termination": "Y, with YMgZn4 at 0.11 Å beneath it as cut"}, "method": {"name": "r²SCAN on a slab", "program": "dft", "known_error": "In our r²SCAN tests, work functions were 0.2 eV too low on average and up to 0.7 (37 faces of 16 crystals), and five elements' mean surface energies within 21% of measurement; compounds' are untested."}, "notes": ["The surface stress is rough: in our test on one face of a metal, it went from 0.8 to 1.9 N/m with the mesh and the thickness.", "The cut breaks 17.5 Y–Zn (2.93 to 3.17 Å), 5.8 Mg–Zn (3.02 to 3.09 Å), 5.8 Y–Mg (3.42 Å) and 5.8 Y–Y (3.58 Å) bonds per nm², for the two new faces together.", "The slab is bare and stoichiometric. A learned potential (PET-OMat) chose its cut and starting positions, from which r²SCAN relaxed it. A reconstruction may have been missed, and no other thickness was tried."], "values": {"surface_energy_J_per_m2": 1.12, "work_function_eV": 3.53, "tensile_surface_stress_averaged_over_directions_N_per_m": 1.2, "outer_atoms_move_out_from_slab_middle_A": {"Y": 0.01}}, "structure": {"cell": {"a": 4.915, "c": 24.504}, "sites": [["Y", "3a", 0, 0, 0], ["Y", "6c", 0, 0, 0.2445], ["Mg", "3b", 0, 0, 0.5], ["Zn", "6c", 0, 0, 0.1248], ["Zn", "6c", 0, 0, 0.3741]], "relaxed_in": "r²SCAN", "starting_structure": "a calculated one from the Alexandria database", "slab": {"atoms": 40, "thickness_A": 12.4, "surface_cell": {"a": 4.91, "b": 13.98, "gamma": 90.0}}}, "ground_state": {"method": "r²SCAN", "program": "dft", "energy_above_hull_meV_per_atom": 35, "magnetic_order": "none"}, "run_times": {"this_property": ["The learned potential PET-OMat, first guess at the structure, which DFT may not use (8 atoms): 7 s on 4 vCPUs (AMD EPYC).", "The learned potential PET-OMat, screening and relaxations of candidate slabs, 3 runs (at most 112 atoms): from 33 s (1 face) to 3.7 min (15 faces) on 16 vCPUs (AMD EPYC), summing to 5.3 min.", "r²SCAN relaxation in a fixed cell, 7 runs (cell with vacuum): from 24 s (16 atoms, 64 k-points, 4 steps) to 2.1 min (24 atoms, 64 k-points, 6 steps) on 16 vCPUs (Intel Xeon), summing to 11 min.", "r²SCAN single point, 11 runs: from 15 s (16 atoms, 121 k-points, cell with vacuum) to 4.3 min (48 atoms, 44 k-points, cell with vacuum) on 16 vCPUs (Intel Xeon), summing to 15 min.", "r²SCAN single point (8 atoms, 968 k-points): 60 s on 4 vCPUs (Intel Xeon).", "Together these used 8.5 vCPU-hours.", "These runs were for 7 cuts of its faces together."]}}